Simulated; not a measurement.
{"reaction": "WF5(NEt2) → WF5 + NEt2", "what": "Loss of NEt2 from (diethylamido)pentafluorotungsten as a radical, in the gas", "ligands": {"NEt2": "diethylamido"}, "about": "Each species is calculated as one uncharged molecule in vacuum, in its lowest form found, whatever its form in a real solid, liquid or vapour. Molecules are chosen to fill series, and some have never been made.", "series": ["Loss of X from WF5X as a radical, in the gas", "Loss of NEt2 from W(NEt2)Z5 as a radical, in the gas"], "method": {"program": "The DFT code, in Gaussian basis sets, with all electrons and scalar relativity (X2C).", "structures": "Shapes, conformers and spins were searched with the learned potential OrbMol-v2. The lowest few of each spin were then relaxed in PBE0-D3(BJ), which also gave the harmonic vibrations. That used x2c-TZVPPall on C and H, and the energies' basis on other atoms.", "energies": "Single points on those structures, each with a search for lower electronic states, in x2c-TZVPPall (quadruple zeta from K on) with added diffuse functions, and with no counterpoise correction. Open shells are unrestricted, and so is a singlet where that lowers it. Each species has the spin that is lowest in ωB97M-V, which is the main method. ωB97M(2) is a double hybrid. Its second-order term can fail badly for a partly filled d shell, above all in the first row.", "CCSD(T)": "On restricted Hartree–Fock orbitals, in x2c-TZVPPall, plus MP2's change on going to x2c-QZVPPall with added diffuse functions. Hf to Hg instead have cc-pwCVTZ-PP and cc-pwCVQZ-PP, with core potentials. The valence is correlated, with any shells just under it, and the rest is frozen. It isn't extrapolated to a complete basis.", "thermal_terms": "An ideal gas at 1 bar, of rigid rotors with PBE0-D3(BJ)'s unscaled harmonic vibrations. The entropy of modes under about 100 cm⁻¹ is damped by Grimme's formula. Only one conformer counts, so entropies and free energies of floppy molecules are rough. All the methods share these terms, and the spin–orbit shift.", "charges_and_bond_orders": "Intrinsic charges and spin populations come from the DFT code's own form of intrinsic atomic orbitals, and bond orders are Wiberg–Mayer indices in similar orbitals.", "spin_orbit_coupling": "Its shift is that of self-consistent two-component PBE0, in a triple-zeta basis with spin–orbit core potentials on heavy atoms. A light degenerate radical has its first-order lowering instead, and a free F, Cl or Br atom has its hydride's shift plus that lowering (an atom's from the DFT code's built-in PBE atom)."}, "check_against_measurements": "This reaction counts as unchecked, as the check had too few cases like it. On 30 measured transition metals' bond enthalpies (nearly all to F, Cl or methyl, and none of them to Zr or Hf), ωB97M-V is off by a mean of 18 kJ/mol (4.8%), and passes the marks that were set beforehand.", "check_of_the_search": "Of 139 random reactions that were searched again, with 2.5 times the effort and other random starts, 0 of 263 species and 2 of 32 saddles came out over 4 kJ/mol lower. The largest fall in a barrier was 41 kJ/mol (13%). The reaction enthalpies moved by a mean of 0.1 kJ/mol (0.04%). That leaves out 1 whose repeat hadn't ended.", "doubts": ["Some of these results are doubtful; see the notes after them."], "products_less_reactants": {"enthalpy_at_298_K_kJ_per_mol": {"ωB97M-V": 286.1, "PBE0-D3(BJ)": 293.7, "r²SCAN-D4": 314.4, "ωB97M(2)": 316.6, "CCSD(T)": 320.3}, "agreement": "The 5 values agree on its sign. They span 34 kJ/mol, or 12% of ωB97M-V's.", "its_parts_kJ_per_mol": {"ωB97M-V electronic energy": 308.0, "spin–orbit shift": -7.5, "PBE0-D3(BJ) zero-point energy": -17.6, "heating to 298 K": 3.2}, "PBE0-D3(BJ)_entropy_at_298_K_J_per_mol_K": 214, "ωB97M-V_Gibbs_energy_at_1_bar_kJ_per_mol": {"298 K": 222, "500 K": 179, "700 K": 137}, "D3(BJ)_dispersion's_part_of_PBE0's_value_kJ_per_mol": 21.9}, "the_broken_bond_in_PBE0-D3(BJ)": {"ligand": "NEt2", "distances_Å": {"W–N": 1.915}, "bond_order": 1.13, "relaxed_force_constant_N_per_m": 441, "ligand's_intrinsic_charge_e": -0.02, "ligand's_Bader_charge_e": -0.21, "electronic_energy_to_part_the_unrelaxed_fragments_kJ_per_mol": 428, "their_relaxation_afterwards_kJ_per_mol": {"the rest": -96, "the ligand": -17}}, "ceilings_on_the_rate": {"method": "A rough ceiling, as no path was searched: the equilibrium constant, times the rate at which the two products would rejoin if every collision of hard spheres 5 Å across did so, and at most kT/h. A barrier to rejoining, a change of spin or the need to line up makes the real rate lower, perhaps by powers of ten. It's the forward rate alone, in the high-pressure limit, so a small molecule at a reactor's pressure can be far slower, and a surface far faster. The rates aren't checked against measurements, and an error of 10 kJ/mol changes one 8-fold at 300 °C. The methods share their entropies, whose error can be tenfold too, and isn't in the spread.", "200 °C": {"log10_of_the_rate_per_s": {"ωB97M-V": -10.7, "PBE0-D3(BJ)": -11.6, "r²SCAN-D4": -13.8, "ωB97M(2)": -14.1, "CCSD(T)": -14.5}, "spread_across_methods_in_powers_of_ten": 3.8, "in_ωB97M-V": {"set_by": "the products' parting", "ΔH_kJ_per_mol": 285, "log10_of_the_prefactor_of_exp(−ΔH/RT)_per_s": 20.7}}, "300 °C": {"log10_of_the_rate_per_s": {"ωB97M-V": -5.3, "PBE0-D3(BJ)": -6.0, "r²SCAN-D4": -7.8, "ωB97M(2)": -8.0, "CCSD(T)": -8.4}, "spread_across_methods_in_powers_of_ten": 3.1, "in_ωB97M-V": {"set_by": "the products' parting", "ΔH_kJ_per_mol": 284, "log10_of_the_prefactor_of_exp(−ΔH/RT)_per_s": 20.6}}, "400 °C": {"log10_of_the_rate_per_s": {"ωB97M-V": -1.4, "PBE0-D3(BJ)": -2.0, "r²SCAN-D4": -3.6, "ωB97M(2)": -3.8, "CCSD(T)": -4.1}, "spread_across_methods_in_powers_of_ten": 2.7, "in_ωB97M-V": {"set_by": "the products' parting", "ΔH_kJ_per_mol": 282, "log10_of_the_prefactor_of_exp(−ΔH/RT)_per_s": 20.5}}}, "species": [{"species": "WF5(NEt2)", "name": "(diethylamido)pentafluorotungsten", "formula": "C4H10F5NW", "spin": "singlet", "starts_relaxed": {"by the learned potential": 32, "by DFT, until clearly higher": 2}, "in_PBE0-D3(BJ)": {"bonds_to_the_centre": [{"ligand": "F", "count": 4, "distances_Å": {"W–F": 1.852}, "bond_order": 0.77, "relaxed_force_constant_N_per_m": 438, "ligand's_intrinsic_charge_e": -0.45}, {"ligand": "F", "count": 1, "distances_Å": {"W–F": 1.876}, "bond_order": 0.69, "relaxed_force_constant_N_per_m": 426, "ligand's_intrinsic_charge_e": -0.48}, {"ligand": "NEt2", "count": 1, "distances_Å": {"W–N": 1.915}, "bond_order": 1.13, "relaxed_force_constant_N_per_m": 441, "ligand's_intrinsic_charge_e": -0.02}], "angles_degrees": {"F–W–F": [88, 89, 92, 176, 178], "F–W–N": [91, 92, 180]}, "centre's_charge_e": {"intrinsic": 2.31, "Bader": 3.38}, "dipole_moment_D": 5.8, "highest_filled_level_eV": -8.12, "orbital_gap_eV": 4.46, "zero_point_energy_kJ_per_mol": 398.0, "entropy_at_298_K_J_per_mol_K": 497, "strongest_harmonic_infrared_bands_[cm⁻¹,km/mol]": [[638, 164], [665, 236], [677, 245], [714, 119], [3060, 47]], "atoms_Å": "W 0.000 0.000 0.000; F -1.509 -0.275 -1.038; F 0.892 0.473 -1.555; F -0.494 1.800 0.189; F -0.926 -0.353 1.567; F 1.494 0.330 1.044; C 2.592 -2.713 0.809; C 1.079 -2.621 0.900; N 0.505 -1.837 -0.192; C 0.350 -2.574 -1.446; C -0.902 -3.434 -1.456; H 2.913 -3.184 -0.120; H 2.971 -3.314 1.637; H 3.041 -1.722 0.870; H 0.787 -2.166 1.846; H 0.630 -3.618 0.874; H 1.242 -3.190 -1.590; H 0.320 -1.859 -2.268; H -0.891 -4.173 -0.654; H -1.793 -2.816 -1.347; H -0.968 -3.969 -2.404"}}, {"species": "WF5", "name": "tungsten pentafluoride", "formula": "F5W", "spin": "doublet", "⟨S²⟩_in_ωB97M-V": 0.752, "starts_relaxed": {"by the learned potential": 16, "by DFT, until clearly higher": 5}, "in_PBE0-D3(BJ)": {"bonds_to_the_centre": [{"ligand": "F", "count": 2, "distances_Å": {"W–F": 1.826}, "bond_order": 0.88, "relaxed_force_constant_N_per_m": 272, "ligand's_intrinsic_charge_e": -0.42}, {"ligand": "F", "count": 2, "distances_Å": {"W–F": 1.882}, "bond_order": 0.73, "relaxed_force_constant_N_per_m": 450, "ligand's_intrinsic_charge_e": -0.5}, {"ligand": "F", "count": 1, "distances_Å": {"W–F": 1.805}, "bond_order": 0.89, "relaxed_force_constant_N_per_m": 545, "ligand's_intrinsic_charge_e": -0.4}], "angles_degrees": {"F–W–F": [90, 109, 125, 126, 179]}, "centre's_charge_e": {"intrinsic": 2.25, "Bader": 3.08}, "centre's_intrinsic_spin_population": 0.84, "dipole_moment_D": 0.73, "highest_filled_level_eV": -6.92, "orbital_gap_eV": 3.11, "zero_point_energy_kJ_per_mol": 27.9, "entropy_at_298_K_J_per_mol_K": 373, "strongest_harmonic_infrared_bands_[cm⁻¹,km/mol]": [[194, 22], [647, 177], [663, 285], [748, 157], [760, 21]], "atoms_Å": "W 0.000 0.000 0.000; F -0.777 -0.632 -1.526; F -0.736 -1.440 0.963; F 1.660 -0.736 0.181; F 0.746 1.425 -0.978; F -0.762 1.170 1.144"}}, {"species": "NEt2", "name": "diethylaminyl radical", "formula": "C4H10N", "smiles": "CC[N]CC", "spin": "doublet", "⟨S²⟩_in_ωB97M-V": 0.754}], "notes_on_the_results": {"doubts": ["ωB97M-V's reaction energy is 34 kJ/mol below CCSD(T)'s 342 (both electronic), so the main value is unsure."]}, "run_times": ["search over shapes, conformers and spins, with the learned potential OrbMol-v2, 3 runs (6 to 21 atoms): 25 to 274 s each on 4 vCPUs (AMD EPYC).", "PBE0-D3(BJ) relaxations and vibrations, in the DFT code (21 atoms): 453 s on 16 vCPUs (AMD EPYC).", "single points in four functionals, with PBE0's charges and bond orders, in the DFT code (21 atoms): 150 s on 16 vCPUs (AMD EPYC).", "PBE0-D3(BJ) relaxations and vibrations, in the DFT code, 2 runs (6 to 15 atoms): 48 to 1,628 s each on 4 vCPUs (AMD EPYC).", "single points in four functionals, with PBE0's charges and bond orders, in the DFT code, 2 runs (6 to 15 atoms): 64 to 118 s each on 4 vCPUs (AMD EPYC).", "PBE0 single points without and with spin–orbit coupling, in the DFT code (21 atoms): 29 s on 8 vCPUs (AMD EPYC).", "CCSD(T) in a triple-zeta basis, and MP2 in a quadruple-zeta one, in the DFT code (21 atoms): 39 s on one H200.", "PBE0 single points without and with spin–orbit coupling, in the DFT code, 2 runs (6 to 15 atoms): 35 to 57 s each on 4 vCPUs (AMD EPYC).", "CCSD(T) in a triple-zeta basis, and MP2 in a quadruple-zeta one, in the DFT code, 2 runs (6 to 15 atoms): 129 to 285 s each on 16 vCPUs (AMD EPYC).", "PBE0-D3(BJ) single points of the two unrelaxed fragments, in the DFT code (6 atoms): 21 s on 8 vCPUs (AMD EPYC)."]}